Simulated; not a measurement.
{"formula": "Mg2Pd5Bi", "space_group": "Pbam", "property": "electric field gradients and quadrupole couplings", "method": {"name": "r²SCAN", "program": "our DFT code", "known_error": "In our tests on 74 crystals, 83 quadrupole couplings of various elements lay typically 10% from the measured ones, and within 25% four times in five, though small ones can be far off."}, "notes": ["The gradients are for atoms at rest. Vzz is the tensor's principal value of largest size. A coupling is the size of eQVzz/h, for the isotope's tabulated quadrupole moment Q (Stone, IAEA, INDC(NDS)-0833, 2021, and for Bi arXiv:2503.19488). A site's number counts its element's sites in the structure's order. The gradients are calculated with harder PAW data than usual, which can change the gradients at elements other than Bi by about a tenth.", "Spin–orbit coupling is left out, which can move the gradients at and beside Bi. In our tests it moved some heavy elements' by next to nothing, and Bi's in Bi₂Se₃ by over half."], "caution": "Some of these results are doubtful; see the notes after them.", "values": {"sites": {"Mg": {"Vzz_1e21_V_per_m2": 0.59, "asymmetry": 0.9, "isotope": "25Mg", "quadrupole_coupling_size_MHz": 2.83, "highest_NQR_line_MHz": 0.76}, "Pd1": {"Vzz_1e21_V_per_m2": 5.8, "asymmetry": 0.83, "isotope": "105Pd", "quadrupole_coupling_size_MHz": 92.5, "highest_NQR_line_MHz": 25.2}, "Pd2": {"Vzz_1e21_V_per_m2": 3.84, "asymmetry": 0.66, "isotope": "105Pd", "quadrupole_coupling_size_MHz": 61.3, "highest_NQR_line_MHz": 17.2}, "Pd3": {"Vzz_1e21_V_per_m2": -3.39, "asymmetry": 0.3, "isotope": "105Pd", "quadrupole_coupling_size_MHz": 54.1, "highest_NQR_line_MHz": 16.0}, "Bi": {"Vzz_1e21_V_per_m2": 9.88, "asymmetry": 0.32, "Vzz_axis": "at 74° to its shortest bond (to Pd)", "isotope": "209Bi", "quadrupole_coupling_size_MHz": 101, "highest_NQR_line_MHz": 16.7}}}, "structure": {"cell": {"a": 5.667, "b": 11.141, "c": 4.182}, "sites": [["Mg", "4g", 0.1842, 0.1433, 0], ["Pd", "2b", 0, 0, 0.5], ["Pd", "4g", 0.2167, 0.3821, 0], ["Pd", "4h", 0.0553, 0.7486, 0.5], ["Bi", "2d", 0, 0.5, 0.5]], "relaxed_in": "r²SCAN", "starting_structure": "a guess, made by putting other elements into another crystal's structure, and relaxing or resizing it with learned potentials"}, "ground_state": {"method": "r²SCAN", "program": "our DFT code", "energy_above_hull_meV_per_atom": 0, "magnetic_order": "none"}, "notes_on_the_results": {"notes": ["By Löwdin's projections, Bi's p orbital along the axis of Vzz holds 1.19 electrons, and the two across it 1.19 each on average. These counts move charge from anions to cations, so they compare only between sites with like neighbours, and to about 0.03 electron. In our tests an imbalance of under 0.2 electron followed the gradient poorly.", "The gradient at Pd1, Pd2 and Pd3 is what is left of large parts that cancel. In our repeats of gradients over 0.3 × 10²¹ V/m² that passed our other checks, our DFT code's and VASP's sizes differed by over a quarter at 3 of 36 sites of Pd and 12 of 55 of Pt.", "At Mg, Pd1, Pd2 and Pd3, a coarser mesh of k-points may change the gradient by up to a quarter, or by 0.04 × 10²¹ V/m² where it is small.", "Where the asymmetry is near 1, Vzz's sign and axis say little."]}, "run_times": {"this_property": ["Our DFT code, r²SCAN single point with electric field gradients, 2 runs (16 atoms, 800 eV cutoff): 46 s (704 k-points) and 52 s (378 k-points) on 16 vCPUs.", "Our DFT code, r²SCAN single point (16 atoms, 378 k-points): 19 s on 16 vCPUs (AMD EPYC).", "Together these used 31 vCPU-minutes."]}}